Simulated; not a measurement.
{"formula": "Mg2TeS", "space_group": "P3m1", "property": "point defect", "of": {"defect": "Cl on S's site"}, "method": {"name": "r²SCAN+rVV10 supercell at one k-point, searched from several starting structures in PBEsol, corrected for its size, and set against HSE06's band edges", "program": "VASP 6.6.1, with our DFT code for the band edges and the permittivity, and pydefect 0.10.1 for the correction"}, "notes": ["Charges from +1 to −1 were calculated, in a supercell of 48 atoms whose images lie 11.0 Å apart. There, at one mean-value k-point, away from Γ, VASP relaxed 13 defect structures with PBEsol, and then, with r²SCAN+rVV10, the best at each charge that the defect held. A relaxation stops, often at its first step in the second functional, once it is predicted to gain under 4 meV more in the first or 8 meV in the second, and that gain is counted. One that runs out of steps may have up to 50 meV left. The size correction (after Kumagai and Oba) uses a static permittivity of 7.0 to 7.7 by axis.", "Only the nearest neighbours are listed, so longer bonds may be left out.", "The remaining notes are on the crystal's structure and ground state.", "The gap in r²SCAN+rVV10 is typically 20 to 30% too narrow, by our tests.", "With spin–orbit coupling a gap in r²SCAN+rVV10 is usually too narrow, so it needn't be nearer the real one than the gap without."], "caution": "Some of these results are doubtful; see the notes after them.", "values": {"host_band_gap_eV": 2.4, "stable_charges": [1, 0], "further_charges_may_be_stable": true, "transition_levels": [{"charges": "+1/0", "above_valence_band_eV": null, "below_conduction_band_eV": null}], "formation_energy_with_fermi_level_at_valence_band_top_eV": {"+1": -1.11, "0": null}, "formation_energy_with_fermi_level_in_mid_gap_eV": 0.09, "growth_for_these_energies": {"favours_the_defect": "most", "chemical_potentials_from_elements_at_0_K_eV": {"Cl": -3.34, "S": -3.4}, "in_equilibrium_with": ["the phases into which the crystal would decompose, in its place", "elemental Mg", "solid MgS from the Materials Project", "solid MgCl₂ from the Materials Project"]}}, "structure": {"cell": {"a": 4.275, "c": 6.96}, "sites": [["Mg", "1a", 0, 0, 0], ["Mg", "1b", "1/3", "2/3", 0.4371], ["Te", "1a", 0, 0, 0.5984], ["S", "1b", "1/3", "2/3", 0.0867]], "relaxed_in": "r²SCAN+rVV10", "starting_structure": "a calculated one from the Open Quantum Materials Database"}, "ground_state": {"method": "r²SCAN+rVV10", "program": "our DFT code", "energy_above_hull_meV_per_atom": 91, "magnetic_order": "none"}, "notes_on_the_results": {"notes": ["Aligned by the mean electrostatic potential, HSE06's valence-band top lies 0.30 eV below r²SCAN+rVV10's, and its conduction-band bottom 0.03 eV above r²SCAN+rVV10's, whose gap is 2.07 eV with the supercell's settings. These values leave out spin–orbit coupling, which narrows the ground state's gap by 0.27 eV. Unless it is said below, a deep level stays put while those edges move, so its depth changes by that edge's shift.", "The level (+1/0) isn't settled: at a charge of 0, the search for a trapped electron found only one that has at most a quarter of its orbital on any one atom, and whose depth this method can't give. Such a carrier can still be a small polaron that one atom shares with its neighbours. By r²SCAN or r²SCAN+rVV10, with the self-interaction taken out, most that we examined had over two thirds of their orbital on seven atoms. Whatever that state's energy, the charges +1 and −1 cross 2.36 eV above the valence-band top and 0.04 eV below the conduction-band bottom, so the donor level is at least that deep.", "At a charge of +1, it has 3 Mg at 2.48 to 2.64 Å, where S had 4 Mg at 2.44 to 2.54 Å (of which 1 Mg is now 3.66 Å away), and lies 0.4 Å off the site, and one Mg atom has moved 0.7 Å away from the defect's site. At a charge of −1, it has 3 Mg at 2.46 to 2.67 Å, where S had 4 Mg at 2.44 to 2.54 Å (of which 1 Mg is now 3.89 Å away), and lies 1.4 Å off the site, and one Mg atom has moved 0.7 Å towards the defect's site.", "These energies put the crystal 91 meV per atom above its competing phases of other formulas, so it is taken as level with them, which narrows the chemical potentials' range or fixes them.", "These further numbers aren't settled. A state at a charge of 0 isn't counted, since a carrier might trap itself more deeply. If it is counted, then by r²SCAN+rVV10's own states, at +1, 0 and −1, (+1/0) lies 0.12 eV below the conduction-band bottom. At a charge of 0 the search for a trapped electron found one that is bound by 0.45 eV, but only 22% of it lies on its leading atom. The distortion that traps the electron costs 1.27 eV, so that its light would peak at 0.68 eV.", "Whether a charge more negative than 0 is stable isn't known, since that turns on an energy that this method can't give.", "These numbers aren't settled, and are only for information. With the Fermi level at the valence-band top, the formation energy came out at 1.22 eV or less at a charge of 0 and 3.62 eV at −1. A bound isn't a run's energy, but that of the next charge with a weakly bound carrier added.", "Cl₂ is taken as no richer than at 1000 K and 1 bar, and all else is at 0 K. With the Fermi level less than 1.11 eV above the valence-band top its energy is below zero, so it would form until it had pushed the Fermi level back. No growth is in equilibrium with so unstable a crystal. Its own atoms' chemical potentials are on average 0.09 eV higher than those that are used, and one element's may be many times that, which would shift the formation energies, but not the levels.", "The remaining notes are on the crystal's structure and ground state.", "Another structure of this formula, one from Alexandria in space group I-42d, lies 35 meV per atom below the crystal."], "on_the_method": {"known_error": "Twenty donors' levels were 0.15 eV from measured ones on average, but the seven deeper than 0.1 eV were 0.4 off and the worst 1.4; formation energies were 0.5 eV off for Schottky and Frenkel pairs, nearly all in halides, and a like calculation of neutral oxygen vacancies was 0.8 eV off."}}, "run_times": {"this_property": ["Our DFT code, r²SCAN single point, 2 runs (4 atoms): 9 s (108 k-points) and 10 s (450 k-points) on 4 vCPUs (AMD EPYC).", "Our DFT code, r²SCAN single point with band energies, 2 runs (4 atoms, 108 k-points): 6 s (bands at 3 k-points) and 11 s (bands at 69 k-points) on 4 vCPUs (AMD EPYC).", "Our DFT code, HSE06 single point (4 atoms, 108 k-points): 23 s on 16 vCPUs (Intel Xeon).", "Our DFT code, r²SCAN single point with band energies (4 atoms, 240 k-points, bands at 4 k-points): 4 s on 4 vCPUs (Intel Xeon).", "Our DFT code, r²SCAN DFPT Γ-point phonons, permittivity and Born charges with their ground state (4 atoms, 196 k-points, further k-points of its own for the field's response): 49 s on 4 vCPUs (Intel Xeon).", "pydefect, finite-size charge corrections, 15 runs: 1 to 4 s each on 4 vCPUs (AMD EPYC), summing to 38 s.", "Its runs, timed or not, include those on the perfect crystal, and any on an element, but not those behind its hull of competing phases."]}}